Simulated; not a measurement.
{"material": "amorphous SiO₂/largely crystalline HfO₂ with an oxide layer of 50% Nd and 50% Sc", "family": "dipole layers between amorphous silica and largely crystalline hafnia", "design": {"dopant": "Sc", "codopant": "Nd", "share": 50}, "added_cations_1e14_per_cm2": {"Nd": 3.63, "Sc": 3.63}, "method": "Learned potentials made this structure. NEP89 quenched the two films, and PET-MAD relaxed them, and then, with every mass set to 25 u, melted the middle of the stack at 5000 K, held it at 3200 K for 4.5 ps, cooled it to 1400 K in 9 ps and then to 100 K, and relaxed it. r²SCAN in our DFT code at 500 eV (PAW, Γ point, dipole correction) then relaxed it for up to 12 steps, towards 0.12 eV/Å. Atoms tagged 0 stayed where the potentials put them, and those tagged 2 moved as one body. The undoped stacks' and crystalline oxides' values were calculated beforehand in our DFT code, with the same PAW files. A threshold shift is the vacuum step of a blank, which is the same stack with a layer of HfO₂, less this stack's. The learned potential is poor for open 4f shells, so it melted La in place of Nd, and only the DFT relaxation tells the two apart. There Nd is trivalent, with its 4f electrons held in the core, so their levels are left out of the gap.", "check_against_measurements": "This method missed its check: for six elements, differences between mean shifts were 0.32 V off, where 0.25 was allowed and predicting no change gives 0.44. That supports a large change's direction, and not its size. The other quantities are unchecked. No measured shift was compared for Nd. Measured with Sc alone, in other stacks: −0.05 V for a whole film of its oxide, with fixed charge taken out (Adachi et al., ECS Transactions 11(4), 157, 2007).", "limits": "There is no silicon channel, gate metal or fixed charge, and the layer was put at the interface by hand. The potentials have no explicit long-range electrostatics. PET-MAD's energies favour large dipoles more than r²SCAN's do, so it probably exaggerates differences between layers. The slab's free faces can set its gap. The melt's height is fixed by an assumed volume for each oxide, which the added thickness mostly repeats.", "note": "This is one small glass. Its step scatters from glass to glass by 0.6 to 1.2 V, depending on the layer, so only the mean of many is a prediction. A state's shares are as our DFT code divides it among the atoms, and another division would give other shares.", "caution": "Some of these results are doubtful; see the notes after them.", "zero_of_the_shifts": "The blank only adds HfO₂ to HfO₂, which should shift nothing, yet its vacuum step lies 0.26 ± 0.05 V from that of the stack with no layer, for an unknown cause. So the zero of these shifts is unsure by about that much, and those from the blank were mostly more negative than the measured ones.", "threshold_shift_of_all_cells_V": {"mean": -0.433, "standard_error": 0.063, "cells": 128, "mean_from_the_stack_with_no_layer": -0.168}, "r2SCAN": {"vacuum_step_hafnia_less_silica_eV": -1.548, "slab_gap_eV": 4.208, "highest_filled_state_shares": {"O": 0.93, "Si": 0.01, "Hf": 0.05, "Nd": 0.01, "Sc": 0.0}, "lowest_empty_state_shares": {"O": 0.39, "Si": 0.0, "Hf": 0.56, "Nd": 0.0, "Sc": 0.04}, "threshold_shift_V": 0.632, "largest_force_left_eV_per_angstrom": 0.458, "dopants": {"Nd": {"effective_coordination_number": 5.14, "oxygen_bond_angstrom": 2.383, "share_of_its_oxygens_on_Si": 0.63, "share_of_its_oxygens_on_Hf": 0.42}, "Sc": {"effective_coordination_number": 5.08, "oxygen_bond_angstrom": 2.092, "share_of_its_oxygens_on_Si": 0.4, "share_of_its_oxygens_on_Hf": 0.6}}, "Si_O_Si_bridges": 41, "oxygens_on_one_Si": 14, "O_O_bonds": 0}, "structure_from_the_learned_potentials": {"cell_angstrom": [10.5, 10.5, 30.0], "elements": "O O O O O O O O O O Si O O Si O Si O Si Si Si O O Si O Si Si O O O O O O O O O Si Si Si Si O O O O Si Si Si Si O O O O O O Si O Si Si Si O Si Si O O O Si O O O O O O O O O Hf O O Hf O O O O Hf Hf O Hf Hf O O O O O O O Hf Hf Hf O O O Hf O O O O Hf O O O O O Hf Hf O O O O Hf O O O Hf Hf O O Hf Hf O O O Hf O Hf O O Hf Hf O Hf O Hf O O O Nd Sc Sc O O Nd O O O O O Sc O O O O Nd Nd Sc O", "tags": "11111101011001100110110011000111111010000000110010101101010001010100000021221212222211112112111112211221111222121222221121212211222221111121221111111111111111111111", "positions_angstrom": [[1.532, 5.399, 11.799], [3.632, 6.329, 13.035], [9.149, 10.166, 11.182], [1.116, 0.415, 10.568], [9.569, 5.797, 11.612], [0.422, 2.684, 11.778], [4.453, 9.65, 7.187], [10.353, 0.153, 13.645], [8.537, 1.467, 6.738], [7.998, 7.443, 10.337], [3.118, 5.207, 11.983], [7.376, 3.233, 5.426], [0.946, 4.693, 7.427], [3.652, 2.192, 12.562], [5.99, 10.363, 10.861], [6.876, 3.673, 9.349], [5.668, 2.308, 6.95], [6.52, 1.938, 13.429], [1.437, 2.039, 10.703], [7.638, 4.477, 6.466], [7.546, 4.721, 10.401], [6.97, 2.133, 9.847], [7.037, 1.801, 6.211], [3.736, 7.984, 9.246], [5.056, 1.082, 15.957], [10.263, 10.253, 9.984], [4.227, 7.091, 6.839], [0.634, 2.072, 7.019], [2.06, 8.692, 7.321], [4.811, 8.403, 13.867], [3.482, 3.825, 12.715], [3.838, 5.597, 10.559], [6.765, 3.526, 13.738], [1.116, 0.334, 18.863], [0.83, 8.005, 12.064], [10.15, 5.696, 7.451], [5.086, 7.063, 13.07], [1.544, 3.213, 7.757], [5.978, 0.838, 9.598], [6.539, 0.26, 5.834], [0.088, 8.867, 9.153], [5.784, 6.479, 8.816], [7.687, 3.846, 7.964], [4.573, 2.698, 8.076], [6.582, 4.809, 14.773], [4.695, 6.858, 9.991], [0.469, 8.68, 7.571], [9.09, 5.178, 6.326], [5.432, 7.41, 11.422], [5.279, 3.87, 8.991], [6.05, 1.032, 14.658], [10.352, 9.984, 6.795], [2.989, 1.937, 11.125], [8.955, 0.024, 12.862], [9.738, 0.863, 8.926], [0.416, 6.501, 12.313], [5.798, 6.813, 7.209], [8.616, 5.991, 10.267], [4.536, 1.378, 9.032], [9.944, 0.983, 7.325], [3.575, 8.362, 7.657], [5.489, 4.742, 15.938], [6.461, 5.6, 6.38], [2.868, 5.801, 16.924], [6.073, 9.755, 7.05], [5.257, 1.943, 12.411], [9.519, 5.755, 8.944], [6.605, 8.215, 6.898], [3.15, 3.108, 7.416], [6.627, 10.364, 8.466], [1.504, 2.949, 9.344], [10.481, 7.232, 7.054], [4.654, 1.422, 22.757], [1.264, 7.815, 18.788], [1.152, 8.143, 24.147], [1.149, 9.397, 22.564], [4.013, 10.33, 16.063], [6.401, 5.558, 23.046], [4.091, 2.414, 15.91], [1.154, 6.671, 22.759], [6.4, 4.184, 24.517], [8.148, 9.399, 22.564], [9.901, 5.56, 23.047], [4.654, 2.891, 24.148], [4.426, 7.81, 18.77], [1.181, 3.973, 20.546], [9.783, 1.421, 18.8], [8.155, 5.462, 18.795], [8.151, 6.674, 22.756], [9.881, 5.275, 20.902], [6.416, 7.304, 17.086], [1.155, 4.146, 22.567], [6.412, 5.315, 20.85], [6.385, 0.064, 20.889], [2.832, 6.575, 19.229], [1.108, 9.25, 20.327], [2.998, 1.38, 19.186], [2.903, 1.744, 24.574], [2.901, 4.185, 24.525], [9.929, 0.054, 20.911], [8.101, 4.072, 20.392], [9.897, 1.745, 24.574], [2.904, 6.995, 24.574], [2.299, 2.687, 17.827], [1.004, 3.995, 15.046], [6.275, 6.609, 18.828], [1.241, 5.219, 19.062], [6.401, 9.435, 24.522], [8.152, 1.427, 22.748], [4.652, 6.674, 22.755], [2.854, 2.776, 20.622], [9.899, 0.309, 23.047], [4.737, 3.946, 20.48], [6.4, 6.993, 24.574], [9.902, 6.995, 24.573], [4.658, 9.398, 22.562], [4.649, 4.146, 22.566], [2.901, 0.309, 23.047], [2.851, 8.046, 20.706], [10.08, 2.799, 20.205], [1.151, 1.422, 22.764], [4.61, 9.158, 20.403], [4.653, 8.143, 24.146], [8.013, 2.829, 18.694], [2.902, 9.436, 24.516], [8.152, 2.893, 24.143], [6.384, 1.374, 19.093], [4.663, 5.242, 18.861], [8.152, 4.151, 22.561], [6.406, 1.742, 24.571], [8.151, 8.143, 24.148], [9.9, 4.187, 24.518], [6.404, 0.306, 23.046], [2.99, 5.321, 20.921], [9.678, 8.111, 20.151], [1.186, 5.987, 15.706], [8.178, 9.389, 20.489], [10.196, 5.832, 17.017], [1.152, 2.895, 24.151], [4.711, 2.679, 18.828], [2.902, 5.557, 23.051], [9.897, 9.436, 24.519], [8.178, 0.166, 18.896], [8.104, 4.724, 15.402], [1.953, 9.362, 13.504], [8.914, 4.184, 17.116], [4.055, 4.018, 17.153], [8.06, 1.476, 12.962], [6.145, 1.169, 17.145], [4.393, 8.029, 16.193], [2.831, 0.036, 20.871], [7.918, 9.331, 13.142], [6.447, 2.795, 20.676], [10.014, 2.385, 17.079], [2.854, 1.29, 13.642], [10.141, 6.473, 19.036], [6.578, 8.12, 20.138], [1.954, 7.842, 15.221], [6.219, 6.085, 13.745], [0.124, 6.106, 13.862], [9.779, 3.807, 13.295], [1.694, 1.94, 15.74], [7.178, 8.903, 11.373], [4.603, 0.108, 19.031]]}, "structure_after_r2SCAN": {"cell_angstrom": [10.5, 10.5, 30.0], "elements": "O O O O O O O O O O Si O O Si O Si O Si Si Si O O Si O Si Si O O O O O O O O O Si Si Si Si O O O O Si Si Si Si O O O O O O Si O Si Si Si O Si Si O O O Si O O O O O O O O O Hf O O Hf O O O O Hf Hf O Hf Hf O O O O O O O Hf Hf Hf O O O Hf O O O O Hf O O O O O Hf Hf O O O O Hf O O O Hf Hf O O Hf Hf O O O Hf O Hf O O Hf Hf O Hf O Hf O O O Nd Sc Sc O O Nd O O O O O Sc O O O O Nd Nd Sc O", "tags": "11111101011001100110110011000111111010000000110010101101010001010100000021221212222211112112111112211221111222121222221121212211222221111121221111111111111111111111", "positions_angstrom": [[1.514, 5.616, 11.749], [3.683, 6.365, 13.051], [9.039, 10.154, 11.108], [1.017, 0.44, 10.652], [9.601, 6.039, 11.562], [0.532, 2.773, 11.817], [4.453, 9.65, 7.187], [10.212, 0.208, 13.518], [8.537, 1.467, 6.738], [7.934, 7.481, 10.209], [3.096, 5.331, 11.941], [7.376, 3.233, 5.426], [0.946, 4.693, 7.427], [3.664, 2.292, 12.47], [5.92, 10.38, 10.87], [6.876, 3.673, 9.349], [5.668, 2.308, 6.95], [6.482, 2.006, 13.355], [1.424, 2.06, 10.704], [7.638, 4.477, 6.466], [7.554, 4.748, 10.388], [6.975, 2.131, 9.836], [7.037, 1.801, 6.211], [3.736, 7.984, 9.246], [5.176, 1.835, 15.852], [10.214, 10.233, 9.979], [4.227, 7.091, 6.839], [0.634, 2.072, 7.019], [2.06, 8.692, 7.321], [5.045, 8.476, 13.738], [3.342, 3.884, 12.544], [3.813, 5.633, 10.518], [6.785, 3.513, 13.865], [1.516, 1.158, 18.416], [0.908, 8.301, 11.638], [10.15, 5.696, 7.451], [5.155, 7.086, 13.016], [1.544, 3.213, 7.757], [5.978, 0.838, 9.598], [6.539, 0.26, 5.834], [0.088, 8.867, 9.153], [5.784, 6.479, 8.816], [7.687, 3.846, 7.964], [4.573, 2.698, 8.076], [6.915, 4.963, 14.586], [4.696, 6.869, 9.961], [0.469, 8.68, 7.571], [9.09, 5.178, 6.326], [5.425, 7.417, 11.363], [5.279, 3.87, 8.991], [5.814, 1.079, 14.522], [10.352, 9.984, 6.795], [2.972, 1.797, 11.114], [8.81, 0.031, 12.774], [9.738, 0.863, 8.926], [0.462, 6.871, 12.088], [5.798, 6.813, 7.209], [8.587, 6.044, 10.23], [4.536, 1.378, 9.032], [9.944, 0.983, 7.325], [3.575, 8.362, 7.657], [6.249, 5.148, 16.029], [6.461, 5.6, 6.38], [3.33, 6.641, 16.515], [6.073, 9.755, 7.05], [5.268, 2.153, 12.285], [9.519, 5.755, 8.944], [6.605, 8.215, 6.898], [3.15, 3.108, 7.416], [6.627, 10.364, 8.466], [1.504, 2.949, 9.344], [10.481, 7.232, 7.054], [5.051, 2.248, 22.334], [1.66, 8.642, 18.358], [1.548, 8.969, 23.724], [1.546, 10.222, 22.14], [3.95, 11.38, 16.422], [6.797, 6.384, 22.623], [4.371, 3.226, 15.504], [1.551, 7.497, 22.336], [6.797, 5.009, 24.094], [8.544, 10.224, 22.141], [10.298, 6.386, 22.624], [5.05, 3.717, 23.725], [4.769, 8.661, 18.353], [1.618, 4.762, 20.114], [10.173, 2.199, 18.483], [8.488, 6.301, 18.354], [8.548, 7.5, 22.333], [10.259, 6.108, 20.459], [6.532, 8.083, 16.522], [1.551, 4.971, 22.144], [6.79, 6.144, 20.449], [6.838, 0.867, 20.516], [3.218, 7.399, 18.851], [1.503, 10.059, 19.893], [3.432, 2.144, 18.793], [3.3, 2.569, 24.151], [3.298, 5.01, 24.102], [10.322, 0.885, 20.461], [8.473, 4.952, 19.985], [10.293, 2.571, 24.151], [3.3, 7.821, 24.151], [2.67, 3.594, 17.583], [1.484, 4.63, 14.795], [6.606, 7.418, 18.256], [1.644, 6.056, 18.659], [6.798, 10.261, 24.099], [8.548, 2.252, 22.325], [5.048, 7.499, 22.332], [3.269, 3.559, 20.246], [10.296, 1.135, 22.624], [5.126, 4.764, 20.081], [6.797, 7.818, 24.15], [10.298, 7.82, 24.15], [5.054, 10.224, 22.139], [5.045, 4.972, 22.142], [3.298, 1.135, 22.624], [3.236, 8.856, 20.322], [10.502, 3.621, 19.821], [1.547, 2.247, 22.34], [5.044, 9.937, 20.008], [5.05, 8.968, 23.723], [8.438, 3.644, 18.328], [3.298, 10.262, 24.092], [8.548, 3.719, 23.72], [6.808, 2.204, 18.734], [5.006, 6.074, 18.485], [8.548, 4.976, 22.138], [6.803, 2.568, 24.148], [8.547, 8.969, 23.725], [10.296, 5.012, 24.095], [6.8, 1.132, 22.623], [3.377, 6.13, 20.522], [10.089, 8.926, 19.735], [1.57, 6.644, 15.367], [8.566, 10.175, 20.069], [10.54, 6.476, 16.637], [1.548, 3.72, 23.728], [5.098, 3.488, 18.45], [3.299, 6.382, 22.628], [10.293, 10.262, 24.096], [8.557, 0.974, 18.492], [8.546, 5.008, 14.843], [1.755, 9.878, 13.067], [9.223, 4.871, 16.734], [4.417, 4.805, 16.829], [7.91, 1.425, 12.844], [6.476, 2.045, 16.777], [4.476, 8.97, 15.86], [3.201, 0.842, 20.442], [7.865, 9.278, 13.08], [6.844, 3.623, 20.283], [10.383, 3.088, 16.699], [2.914, 1.475, 13.656], [10.513, 7.264, 18.616], [6.981, 8.939, 19.598], [2.195, 8.54, 14.86], [6.331, 6.067, 13.505], [0.311, 6.697, 13.685], [10.29, 4.306, 13.256], [2.058, 2.551, 15.671], [7.107, 8.89, 11.317], [5.096, 0.948, 18.764]]}, "notes_on_the_results": {"known_limit": "Where our DFT code holds a lanthanide's 4f shell in the core, it uses pslibrary's PAW files with an added f projector. That projector was set by agreement with VASP, so a repeat in VASP isn't wholly independent. "}, "run_times": ["melt and quench of 2 cells with the learned potential PET-MAD, 64 runs (164 atoms): 2,202 to 6,378 s each on 4 vCPUs (AMD EPYC, Intel Xeon).", "r²SCAN relaxation in our DFT code, 128 runs (164 atoms): 132 to 704 s each on 16 vCPUs (AMD EPYC, Intel Xeon).", "HSE06 single point in our DFT code, 4 runs (164 atoms): 435 to 778 s each on 16 vCPUs (AMD EPYC)."]}